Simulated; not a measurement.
{"formula": "TlNpH2F8", "space_group": "P-1", "property": "effective masses", "method": {"name": "r²SCAN+rVV10 without spin–orbit coupling or phonons, as the bare bands' conductivity masses, averaged over each edge's carriers at 300 K", "program": "The DFT code and BoltzTraP2 26.3.1"}, "notes": ["A carrier's mass is the harmonic mean over directions.", "The distance to the next band is the least at one k-point, among the states within 0.1 eV of the edge.", "A density-of-states mass is that of one band with both spins which would hold as many carriers.", "The moments are held in their order, which a real crystal may have lost at 300 K. Another order, even of nearly the same energy, can halve or double a heavy mass.", "Values are capped at 50 mₑ. A heavier mass is only rough, and the interpolation's noise can make it far too light.", "In reality an actinide's 5f bands are much changed by spin–orbit coupling and by correlation, which are left out, so the figures for any edge that is made of them are only a rough guide.", "Coordinates of k are in the reciprocal axes of the conventional cell.", "The remaining notes are on the crystal's structure and ground state.", "A partly filled 5f shell has several states in r²SCAN, and a calculation can end in one that is up to 0.1 eV per atom above the lowest, with another gap and another ranking of the magnetic orders.", "The ground state's moments on neptunium are the spins alone, without the orbital moments that spin–orbit coupling brings. The real moments on neptunium, and their order, may be quite different, or they may vanish.", "r²SCAN puts the filled 5f levels of neptunium too high and the empty ones too low, so the real gap may be much wider than r²SCAN's, as it was by 1.5 to 2 eV in our tests of three dioxides.", "With spin–orbit coupling a gap in r²SCAN+rVV10 is usually too narrow, so it needn't be nearer the real one than the gap without.", "r²SCAN+rVV10 can choose the wrong magnetic order, or give one to a crystal that really has none."], "caution": "Some of these results are doubtful; see the notes after them.", "values": {"electron_mass_mₑ": "over 50", "electron_masses_by_direction_mₑ": {"at 10° from c": 43, "at 9° from the normal to the bc plane": "over 50", "at 14° from the normal to the ac plane": "over 50"}, "electron_mass_within_layers_mₑ": "over 50", "electron_density_of_states_mass_mₑ": 14, "effective_density_of_conduction_states_at_300_K_per_cm3": 1.3e+21, "conduction_bottom_at": "Γ", "distance_to_the_next_conduction_band_of_its_spin_eV": 0.14, "distance_to_the_conduction_bottom_of_the_other_spin_eV": 0.51, "hole_mass_mₑ": "over 50", "hole_masses_by_direction_mₑ": {"at 15° from [110]": "over 50", "at 20° from the normal to the ab plane": "over 50", "at 13° from [1−10]": "over 50"}, "hole_mass_within_layers_mₑ": "over 50", "hole_density_of_states_mass_mₑ": 26, "effective_density_of_valence_states_at_300_K_per_cm3": 3.3e+21, "valence_top_at": "zone-boundary point k = (0, 0, 0.5)", "distance_to_the_next_valence_band_of_its_spin_eV": 0.36, "distance_to_the_valence_top_of_the_other_spin_eV": 1.02}, "structure": {"cell": {"a": 4.786, "b": 4.749, "c": 8.264, "alpha": 99.02, "beta": 88.83, "gamma": 108.67}, "sites": [["Tl", "1a", 0, 0, 0], ["Np", "1b", 0, 0, 0.5], ["H", "2i", 0.4616, 0.658, 0.1888], ["F", "2i", 0.2413, 0.1972, 0.3172], ["F", "2i", 0.256, 0.7328, 0.5033], ["F", "2i", 0.2626, 0.2749, 0.7114], ["F", "2i", 0.3111, 0.6381, 0.1074]], "relaxed_in": "r²SCAN+rVV10", "starting_structure": "a calculated one from the Alexandria database"}, "ground_state": {"method": "r²SCAN+rVV10", "program": "dft", "energy_above_hull_meV_per_atom": 68, "magnetic_order": "ferromagnetic", "kind_of_order_is_decided_in_this_method": false}, "notes_on_the_results": {"notes": ["Electrons, whose edge lies at Γ: 43.0 mₑ at 10° from c, 56 at 9° from the normal to the bc plane and 86 at 14° from the normal to the ac plane, with a harmonic mean of 57. Within the layers the mass runs from 43.0 mₑ at 10° from c to 85 at 19° from b, with a harmonic mean of 57, or 46.3 with the heavier counted as 50. Their density-of-states mass, that of one band with both spins which would hold as many carriers as all their valleys do, is 13.9 mₑ. At the edge's own wavevector, the next band of its spin lies 0.23 eV higher. Among the states within 0.1 eV of the edge, that vertical distance falls to about 0.14 eV. The other spin's edge lies about 0.51 eV higher.", "The valence band comes within 0.02 eV of its top at Γ too.", "Holes, whose edge lies at the zone-boundary point k = (0, 0, 0.5): 170 mₑ at 15° from [110], 270 at 20° from the normal to the ab plane and 890 at 13° from [1−10], with a harmonic mean of 280. Within the layers the mass runs from 240 mₑ at 7° from [01−1] to 450 at 27° from the normal to the ac plane, with a harmonic mean of 310. Their band comes within 0.02 eV of that edge at Γ, where the gap counts as direct. Their density-of-states mass, that of one band with both spins which would hold as many carriers as all their valleys do, is 26.0 mₑ. At the edge's own wavevector, the next band of its spin lies 0.37 eV lower. Among the states within 0.1 eV of the edge, that vertical distance falls to about 0.36 eV. The other spin's edge lies about 1.02 eV lower.", "HSE06 puts the valence top at zone-boundary point k = (0, 0.5, −0.5), so the holes' masses may differ from these.", "The gap of these bands, 1.33 eV, is well under HSE06's, 3.33, so their edges may be other states than the real ones, or have other shapes.", "The remaining notes are on the crystal's structure and ground state.", "The magnetic order is undecided, since the lowest states are too close to rank with confidence."], "on_the_method": {"known_error": "We have no test on magnets or on bands as narrow as its electrons' and holes', whose masses depend strongly on the functional, and whose real carriers often hop as small polarons."}}, "run_times": {"this_property": ["r²SCAN+rVV10 single point with band energies, 4 runs (12 atoms, 224 k-points, spin-polarised): from 31 s (bands at 320 k-points) to 53 s (bands at 40 k-points) on 16 vCPUs, summing to 2.5 min.", "BoltzTraP2, band interpolation and Boltzmann transport (12 atoms, 4 bands, 162 irreducible k-points): 5 s on 4 vCPUs (AMD EPYC).", "Together these used 41 vCPU-minutes."]}}